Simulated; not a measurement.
{"formula": "Y2Ni3AgSn4", "space_group": "P-4m2", "property": "relaxed structure and formation energy", "method": {"name": "r²SCAN", "program": "dft", "known_error": "On alloys and other crystals with few anions or none in our tests, it missed measured formation enthalpies by 0.05 eV per atom and volumes by 1.5% on average. Its competing phases and elements may have used any of our builds. Put on one zero, their energies agreed within 0.13 meV per atom in nine of ten, but about one magnetic run in fifty ended in another state."}, "notes": ["A learned potential took the relaxation's first steps, and DFT finished it. No distortion of lower symmetry was looked for, except any that an order of spins or orbitals brings, so the crystal may be unstable against one.", "The values with spin–orbit coupling rest on a further run, with no atom moved. All the others leave it out.", "The hull is built from a list of measured and predicted phases of these elements, in the same method. Most of those were relaxed by a learned potential and then loosely by DFT, which in a few left the potential's cell as it was.", "In our tests the cohesive energies of 22 transition metals missed by 0.4 eV per atom on average, and a compound carries its elements' errors in proportion.", "The states at the Fermi level are averaged over about 0.1 eV.", "A label such as Ni1 counts that element's sites, in the structure's order.", "The formation energy is relative to hcp Y (ferromagnetic in r²SCAN, unlike the real metal; the moments lower that metal by about 40 meV per Y atom), ferromagnetic fcc Ni, fcc Ag and grey Sn.", "Our list of phases has no other structure of this formula, so none was compared.", "r²SCAN puts grey tin, the reference for Sn, about 0.1 eV per atom too far below white tin, the metal (against the real difference in Mehl et al., arXiv:2010.07168). So a metal's formation energy can be about 0.1 eV too high for each Sn atom, as our fit to measured intermetallics also finds, with a wide scatter. That changes its energy above the hull only where elemental Sn is a competing phase."], "values": {"formation_energy_eV_per_atom": -0.447, "energy_above_hull_meV_per_atom": 58, "cohesive_energy_eV_per_atom": 4.26, "band_gap_eV": 0.0, "states_at_fermi_level_per_eV_per_atom": 0.42, "unenhanced_sommerfeld_coefficient_mJ_per_K2_per_mol_of_atoms": 0.99, "density_g_per_cm3": 7.78, "volume_Å3_per_atom": 19.99, "magnetic_order": "none", "formation_energy_with_spin_orbit_eV_per_atom": -0.447, "band_gap_with_spin_orbit_eV": 0.0, "states_at_fermi_level_with_spin_orbit_per_eV_per_atom": 0.42, "dimensions_of_bonding": 3, "is_polar": false, "nearest_neighbours_Å": {"Ni–Sn": 2.45, "Ag–Sn": 2.65, "Y–Sn": 3.29}, "neighbours": {"Y": "8 Sn (4 at 3.29 and 4 at 3.40 Å), 6 Ni (4 at 3.36 and 2 at 3.42 Å) and 2 Ag at 3.42 Å", "Ni1": "4 Sn at 2.65 Å, 4 Ag at 3.09 Å and 4 Y at 3.42 Å", "Ni2": "5 Sn (1 at 2.45 and 4 at 2.54 Å) and 4 Y at 3.36 Å", "Ag": "4 Sn at 2.65 Å, 4 Ni at 3.09 Å and 4 Y at 3.42 Å", "Sn1 and Sn2": "4 Ni at 2.54 Å, 4 Sn at 3.09 Å and 4 Y at 3.40 Å [distorted cuboctahedron]", "Sn3": "3 Ni (1 at 2.45 and 2 at 2.65 Å), 2 Ag at 2.65 Å and 4 Y at 3.29 Å"}, "lowest_mixture_of_other_formulas": [{"formula": "Ni6Sn5", "space_group": "C2/c", "share_of_atoms": 0.367, "formation_energy_eV_per_atom": -0.226, "structure_is_from": "our own calculations"}, {"formula": "YAgSn", "space_group": "P6_3mc", "share_of_atoms": 0.3, "formation_energy_eV_per_atom": -0.666, "structure_is_from": "the Materials Project"}, {"formula": "YNiSn", "space_group": "Pnma", "share_of_atoms": 0.2, "formation_energy_eV_per_atom": -0.708, "structure_is_from": "the Materials Project"}, {"formula": "YNiSn2", "space_group": "Pnma", "share_of_atoms": 0.133, "formation_energy_eV_per_atom": -0.6, "structure_is_from": "the Materials Project"}], "energy_above_that_mixture_meV_per_atom": 58}, "structure": {"cell": {"a": 4.37, "c": 10.466}, "sites": [["Y", "2g", 0, 0.5, 0.2508], ["Ni", "1a", 0, 0, 0], ["Ni", "2g", 0, 0.5, 0.6229], ["Ag", "1b", 0.5, 0.5, 0], ["Sn", "1c", 0.5, 0.5, 0.5], ["Sn", "1d", 0, 0, 0.5], ["Sn", "2g", 0, 0.5, 0.8566]], "relaxed_in": "r²SCAN", "before_relaxation": {"source": "a guess, made by putting other elements into a known structure and scaling its cell", "space_group": "P-4m2", "cell": {"a": 4.427, "c": 10.239}, "sites": [["Y", "2g", 0, 0.5, 0.2501], ["Ni", "1a", 0, 0, 0], ["Ni", "2g", 0, 0.5, 0.62], ["Ag", "1b", 0.5, 0.5, 0], ["Sn", "1c", 0.5, 0.5, 0.5], ["Sn", "1d", 0, 0, 0.5], ["Sn", "2g", 0, 0.5, 0.8702]]}}, "notes_on_the_results": {"notes": ["No lower state came from starting with parallel or opposed spins."]}, "run_times": {"relaxation_and_ground_state": ["The learned potential PET-OMat, first guess at the structure, which DFT may not use (10 atoms): 10 s on 4 vCPUs (AMD EPYC).", "r²SCAN single point, 9 runs (10 atoms): from 12 s (196 k-points, light settings) to 31 s (192 k-points, spin-polarised, light settings) on 4 vCPUs (AMD EPYC), summing to 3.3 min.", "r²SCAN single point, 3 runs (20 atoms, spin-polarised, light settings): from 21 s (100 k-points) to 39 s (128 k-points) on 16 vCPUs (AMD EPYC), summing to 85 s.", "r²SCAN relaxation (10 atoms, 196 k-points, 5 steps): 12 s on 16 vCPUs (AMD EPYC).", "r²SCAN single point with band energies (10 atoms, 256 k-points, bands at 115 k-points): 15 s on 16 vCPUs (AMD EPYC).", "r²SCAN single point with density of states (10 atoms, 147 k-points, 1,176-point k-mesh for the density of states): 15 s on 16 vCPUs (AMD EPYC).", "r²SCAN+SOC single point with density of states (10 atoms, 147 k-points, 1,176-point k-mesh for the density of states): 37 s on 16 vCPUs (AMD EPYC).", "Together these used 57 vCPU-minutes."]}}